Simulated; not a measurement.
{"step": "Al(C2H5)3I* → Al(C2H5)3* + I*", "face": "Al₃Sc(111)", "about": "Part of a network of reactions for the thermal atomic layer deposition of Al3Sc on itself. The slab was cut from the crystal at rev-vdW-DF2's lattice (a = 4.094 Å), and is 7.3 Å thick, with its lowest 50% of atoms held and Al and Sc outermost. In rev-vdW-DF2 it had the lowest surface energy of 9 endings of 5 low-index faces that aren't polar, each in its smallest cell, at chemical potentials midway between those of the film's equilibria with its two neighbouring solids. In rev-vdW-DF2's tests of this slab with Cl, CO and an adatom, a finer k-mesh than the energies' moved an energy of adsorption by up to 0.03 eV (2.3%), a wider cell (where the site was the same) by 0.04 eV (2.8%), and more held layers by 0.11 eV (7.6%), where the percentages are of those energies' mean size.", "method": "Plane-wave PAW DFT in our DFT code. rev-vdW-DF2 made the structures and vibrations, from starts that learned potentials proposed, and r²SCAN+rVV10, optB88-vdW and RPBE are single points on those structures. optB88-vdW is close kin to rev-vdW-DF2, so their agreement shows little, and RPBE has no dispersion, so it binds large fragments too weakly. A star marks what is adsorbed. Each fragment is alone in its cell on a clean face, where a film that grows is crowded and rough. Energies are electronic, with no zero-point energy unless they say so. The slab is Al48Sc16, with its lowest 32 atoms held, in a cell of 1.16 nm² by 27.5 Å, with a dipole correction. Its k-mesh is 2×2 shifted for structures and 3×3 shifted for energies, which are extrapolated from a Gaussian smearing of 0.2 eV. Each energy had a search for lower electronic states. rev-vdW-DF2's also tested for a magnet, and the other methods have spin only where it found one. Wavenumbers are with the slab held still, so by the reduced mass the stretch of a bond to one of its atoms is too low, by up to about half where that atom is much the lighter. Reactants and products are each at their lowest found, and apart, from runs that aren't among those timed here. For a metal complex that any cycle doses, a whole silane, H2, O2, O3 and N2O, that is only among the forms in which it lands from the gas. Atoms count as bonded within 1.22 times the sum of their covalent radii plus 0.1 Å, and hollows of different stacking aren't told apart.", "search": "The learned potential PET-MAD began 18 scans and 40 guesses with the bonds half made, and refined the lowest, which it also tried at 24 other places. Another learned potential climbed from 32 copies of the lowest tops. DFT tried 3 of the lowest paths, and a lower one may exist. Moves between sites and conformers are taken to be faster than the step. One calculator jumped between all these structures, which is the likely cause of any warning on its trajectory's energy.", "known_errors": ["Against 15 barriers of small molecules on Ru, Rh, Ir and NiAl, derived from measurements (three are those of functionals that match molecular beams, one of them RPBE), the mean absolute error was 0.41 eV (46% of the mean size) in rev-vdW-DF2, 0.50 (55%) in r²SCAN+rVV10, 0.35 (39%) in optB88-vdW and 0.16 (18%) in RPBE. On average rev-vdW-DF2 put the 7 from the gas 0.56 eV (77%) too low, the 5 splittings on the surface 0.29 eV (31%) too low and the 3 recombinations 0.28 eV (22%) too high. In rev-vdW-DF2, 29 differences between them of over 0.2 eV (0.87 on average) were 58% off, and 86% had the right sign. So rev-vdW-DF2 missed our pass mark (0.2 eV and 25%, with differences under 50% off and 85% right in sign). RPBE met it. Trends between faces are barely tested. No measured case had a halogen, a precursor or a large ligand, or was on Mo or a silicide.", "In all 26 whole reactions that were checked against tabulated enthalpies (of metal halides, carbonyls and RuO₄), all four methods put the way from the gaseous precursor to the film too far uphill, by a mean 1.6 to 1.9 eV a molecule (47% to 57% of the mean size). Their spread doesn't show this error, and how it's shared among the steps is unknown.", "A random 162 steps were searched again on PET-MAD alone, about three times as hard and from another seed. In rev-vdW-DF2 its top was over 0.1 eV lower (about 14% of a typical barrier) in 24, and that much higher in 11. Only 10 of the lower ones were converged saddles that lead to the products, and those were at most 0.5 eV lower.", "As a test of the program alone, VASP made r²SCAN+rVV10 single points on the same structures for 1099 steps of smaller fragments without spin. Its barriers differed from our DFT code's by a mean 0.004 eV (0.6% of their mean size), and by at most 0.03."], "outcome": "The top is a saddle that was converged on DFT's forces, with a negative curvature along its mode. DFT relaxations from its two sides gave the structures before and after it. Those could stop at 0.05 eV/Å, so either may be a shelf and no true minimum.", "top_above_the_reactants_eV": {"rev-vdW-DF2": 0.07, "r²SCAN+rVV10": 0.08, "optB88-vdW": 0.09, "RPBE": 0.19, "range": "0.12 eV, 112% of their mean size (0.02 eV without RPBE)"}, "reaction_energy_eV": {"rev-vdW-DF2": -0.44, "r²SCAN+rVV10": -0.46, "optB88-vdW": -0.36, "RPBE": -0.19, "range": "0.27 eV, 74% of their mean size (0.10 eV without RPBE)", "signs": "agree"}, "rates": {"about": "By transition-state theory, at kT/h over the highest in free energy of the top and the two sides, with no tunnelling, diffusion or count of equivalent paths. Where two fragments meet, a constant is per site, and is to be multiplied by both coverages. The adsorbate's atoms vibrate harmonically on a rigid slab, with imaginary modes and those under 50 cm⁻¹ raised to that, which understates the entropy of what is loosely bound.", "°C": [200, 300, 400], "forward": {"rev-vdW-DF2_zero_point_change_to_the_top_eV": 0.0, "rev-vdW-DF2_prefactor_over_the_top_at_300_°C_per_s": "6.4e+11", "log10_rate_constant_per_s": {"rev-vdW-DF2": [11.0, 11.2, 11.3], "r²SCAN+rVV10": [10.9, 11.1, 11.2], "optB88-vdW": [10.8, 11.0, 11.1], "RPBE": [9.8, 10.1, 10.4], "range": [1.2, 1.1, 0.9], "range_without_RPBE": [0.2, 0.2, 0.2]}}, "backward": {"rev-vdW-DF2_zero_point_change_to_the_top_eV": 0.03, "rev-vdW-DF2_prefactor_over_the_top_at_300_°C_per_s": "3.8e+12", "log10_rate_constant_per_s": {"rev-vdW-DF2": [6.8, 7.8, 8.5], "r²SCAN+rVV10": [6.5, 7.5, 8.3], "optB88-vdW": [7.4, 8.3, 8.9], "RPBE": [8.2, 9.0, 9.5], "range": [1.7, 1.5, 1.2], "range_without_RPBE": [0.9, 0.8, 0.6]}}}, "in_rev-vdW-DF2": {"apart": {"Al(C2H5)3I*": "C to 1 Sc; I to 2 Al and 1 Sc", "Al(C2H5)3*": "Al to 2 Al and 1 Sc; C to 1 Sc; H to 1 Sc", "I*": "I to 2 Al and 1 Sc"}, "along_the_path": {"before": {"eV_against_the_top_on_the_structures_mesh": -0.03, "parting_Al1–I23_Å": 3.08, "bonded": "C to 1 Sc; H to 1 Sc; I to 2 Al and 1 Sc"}, "top": {"eV_against_the_top_on_the_structures_mesh": 0.0, "parting_Al1–I23_Å": 3.54, "bonded": "C to 1 Sc; H to 1 Sc (×2); I to 1 Al and 1 Sc"}, "after": {"eV_against_the_top_on_the_structures_mesh": -0.46, "parting_Al1–I23_Å": 5.6, "bonded": "Al to 2 Al and 1 Sc; C to 1 Sc; H to 1 Sc (×2); I to 2 Al and 1 Sc"}}, "at_the_top": {"bonds_to_the_slab_Å": {"C16–Sc(s)": [2.64], "H17–Sc(s)": [2.23], "H18–Sc(s)": [2.22], "I23–Al(s)": [2.88], "I23–Sc(s)": [2.9]}, "own_bonds_Å": {"Al1–C2": 1.99, "C2–C5": 1.53, "Al1–C9": 1.98, "C9–C12": 1.54, "Al1–C16": 2.01, "C16–C19": 1.54}, "bader_charge_e": -0.83, "bader_charges_e": {"Al1": 2.17, "C2": -0.68, "C5": 0.04, "C9": -0.66, "C12": 0.03, "C16": -0.69, "C19": 0.03, "I23": -0.64}, "work_function_eV": {"clean": 4.43, "with_it": 4.28}, "d_band_centre_of_the_bonded_atoms_when_clean_eV": 1.95, "largest_move_of_a_slab_atom_Å": 0.16, "wavenumbers_cm-1": "21i 29 33 39 47 55 75 79 83 89 104 123 130 143 178 191 214 228 260 302 318 464 539 581 594 632 733 841 887 896 900 931 937 976 981 999 1095 1172 1176 1209 1211 1241 1350 1354 1361 1382 1393 1431 1435 1439 1443 1445 1454 1466 2687 2750 2860 2877 2878 2904 2909 2913 2944 2950 2965 2966 2971 2979 2993", "structure_Å": "Al1 0.00 0.00 3.43; C2 -1.80 -0.81 3.65; H3 -2.48 -0.33 2.91; H4 -2.12 -0.40 4.63; C5 -2.02 -2.32 3.65; H6 -1.37 -2.83 4.37; H7 -3.06 -2.60 3.88; H8 -1.78 -2.76 2.66; C9 1.52 -0.22 4.69; H10 1.23 0.40 5.57; H11 1.59 -1.25 5.07; C12 2.88 0.27 4.15; H13 3.67 0.23 4.92; H14 2.83 1.31 3.79; H15 3.22 -0.35 3.31; C16 0.04 1.83 2.60; H17 1.00 1.94 2.02; H18 -0.84 1.93 1.92; C19 -0.01 2.98 3.60; H20 0.83 2.93 4.31; H21 0.04 3.97 3.11; H22 -0.94 2.96 4.20; I23 1.57 -2.98 2.35; Sc(s) 0.18 1.70 -0.04; Sc(s) 3.06 -3.33 -0.11; Al(s) 0.08 -3.40 -0.09"}}, "run_times": ["a search for a fragment's poses with the learned potential PET-MAD (87 atoms): 698 s on 16 vCPUs (AMD EPYC).", "a search for a step's saddles with the learned potential PET-MAD (87 atoms): 1,092 s on 16 vCPUs (Intel Xeon).", "rev-vdW-DF2 search for a saddle and its ends in our DFT code, with the learned potential PET-MAD choosing the steps, 2 runs (87 atoms): 135 to 1,434 s each on 16 vCPUs (AMD EPYC, Intel Xeon).", "rev-vdW-DF2 relaxation of a slab in our DFT code (64 atoms): 17 s on 16 vCPUs (AMD EPYC).", "rev-vdW-DF2 single point on a slab in our DFT code, with a search for lower electronic states, 3 runs (64 to 87 atoms): 16 to 216 s each on 16 vCPUs (AMD EPYC).", "r²SCAN+rVV10 single point on a slab in our DFT code, with a search for lower electronic states, 2 runs (64 to 87 atoms): 87 to 195 s each on 16 vCPUs (AMD EPYC).", "optB88-vdW single point on a slab in our DFT code, with a search for lower electronic states, 2 runs (64 to 87 atoms): 23 to 44 s each on 16 vCPUs (AMD EPYC).", "RPBE single point on a slab in our DFT code, with a search for lower electronic states, 2 runs (64 to 87 atoms): 19 to 22 s each on 16 vCPUs (AMD EPYC).", "searches for saddles and their ends with a learned potential, and not DFT (87 atoms): 7 s on one shared H100.", "rev-vdW-DF2 force constants of an adsorbate by finite differences in our DFT code, 4 runs (87 atoms): 314 to 734 s each on 16 vCPUs (AMD EPYC, Intel Xeon)."]}